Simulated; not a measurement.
{"material": "amorphous Si₀.₇Ti₀.₃O₂ on 4H-SiC", "family": "amorphous insulators on GaN and silicon carbide", "design": {"channel": "4H-SiC", "host": "Si", "guest": "Ti", "share": 0.3, "nitrogen": 0}, "what": "one periodic stack of amorphous Si₀.₇Ti₀.₃O₂ and 4H-SiC(0001), with two interfaces", "formula": "Ti10C120H24O80Si144", "method": "Quenched from the melt with the learned potential PET-MAD, and partly relaxed in r²SCAN with the channel's inner planes held. The barriers use this stack's line-up, HSE06 edges for the channel, and dielectric-dependent PBE0 edges for the vibrating glass. The channel is two mirrored halves, whose backs are capped with hydrogen and face each other across a gap.", "check_against_measurements": {"summary": "Barriers for holes were compared with 18 photoemission values from three groups, mostly of simple oxides on GaN. A change of insulator within one group's values was 0.63 eV off, against 1.03 eV for predicting no change, but among the metal oxides alone it was hardly better than predicting no change. Barriers for electrons failed the same check (1.6 eV off, no better than no change), and oxynitrides, the interface's own dipole and the other properties are unchecked.", "properties": {"barrier for holes": {"bar": "missed, with an error in a change of 0.63 eV, where 0.5 was allowed and predicting no change gives 1.03", "least_change_taken_as_resolved": "0.65 eV"}}, "failed": {"barrier for electrons": "an error in a change of 1.63 eV, against a bar of 0.50 and 1.60 for predicting no change"}}, "known_limit": "Against 12 measured cases on GaN and SiC, ten of this method's conduction edges were within about 0.8 eV, as often high as low. MgO's was about 3 eV too low, and that of an oxide of Al and Ti 1.5 eV too high. So a change in the barrier for electrons between insulators was no better than predicting none.", "caveats": ["By our own rule, a cell is partly crystallised if its cations' strongest Bragg peak is over half a perfect crystal's. Glassy ones have 0.15 to 0.4 of it, and some lie between.", "The hybrid's gaps of these glasses can miss those of real films by about 2 eV either way. Silica's is 9.9 eV against a measured 8.9 (Afanas'ev and Stesmans, 2000), and MgO's barriers on GaN are 2.3 eV for holes and 0.1 for electrons, against a measured 1.2 and 2.8 (Supardan and colleagues, 2019)."], "against_photoemission": "This very pair wasn't compared. In the check's SiO₂ on 4H-SiC, the insulator's conduction edge over the channel's valence edge is 0.13 eV above one group's measured value, and the barrier for holes is 0.88 eV above one group's measured value. This design may miss by another amount.", "quench_ps": 13.8, "partly_crystallised": false, "strongest_bragg_peak_of_the_cations": 0.255, "barriers_ev": {"electrons": 0.98, "holes": 3.095}, "r2scan_gap_at_one_k_point_ev": 2.689, "largest_force_left_ev_angstrom": 0.113, "structure_from_learned_potential": {"lattice_angstrom": [[9.228, 5.328, 0.0], [-9.228, 5.328, 0.0], [0.0, 0.0, 46.457]], "sites_fractional": [["Si", 0.9972, 0.4987, 0.5907], ["Si", 0.1545, 0.8351, 0.592], ["Si", 0.9927, 0.0036, 0.5881], ["Si", 0.1571, 0.3331, 0.5903], ["Si", 0.3354, 0.6726, 0.5907], ["Si", 0.3265, 0.1728, 0.5912], ["Si", 0.4959, 0.4999, 0.5899], ["Si", 0.6684, 0.8362, 0.5898], ["Si", 0.4977, 0.0034, 0.5898], ["Si", 0.6621, 0.3328, 0.588], ["Si", 0.8205, 0.6585, 0.5901], ["Si", 0.8246, 0.1681, 0.588], ["C", 0.1643, 0.6704, 0.5785], ["C", 0.3265, 0.0014, 0.5788], ["C", 0.1616, 0.1691, 0.5762], ["C", 0.328, 0.5004, 0.5776], ["C", 0.5008, 0.8374, 0.5769], ["C", 0.4952, 0.3339, 0.5763], ["C", 0.6605, 0.6666, 0.5759], ["C", 0.8281, 0.003, 0.5751], ["C", 0.66, 0.1666, 0.5742], ["C", 0.832, 0.4994, 0.5763], ["C", 0.9897, 0.8316, 0.577], ["C", 0.9943, 0.3336, 0.5757], ["Si", 0.1662, 0.6676, 0.5366], ["Si", 0.3319, 0.0003, 0.5366], ["Si", 0.1662, 0.1675, 0.5356], ["Si", 0.3324, 0.5001, 0.5362], ["Si", 0.5005, 0.8342, 0.5359], ["Si", 0.4988, 0.3331, 0.5357], ["Si", 0.6656, 0.6667, 0.5356], ["Si", 0.8322, 0.0003, 0.535], ["Si", 0.6655, 0.1664, 0.5347], ["Si", 0.8336, 0.4999, 0.5357], ["Si", 0.9981, 0.8325, 0.536], ["Si", 0.9991, 0.3334, 0.5355], ["C", 0.1667, 0.5, 0.5223], ["C", 0.3333, 0.8333, 0.5223], ["C", 0.1667, 1.0, 0.5223], ["C", 0.3333, 0.3333, 0.5223], ["C", 0.5, 0.6667, 0.5223], ["C", 0.5, 0.1667, 0.5223], ["C", 0.6667, 0.5, 0.5223], ["C", 0.8333, 0.8333, 0.5223], ["C", 0.6667, 1.0, 0.5223], ["C", 0.8333, 0.3333, 0.5223], ["C", 0.0, 0.6667, 0.5223], ["C", 0.0, 0.1667, 0.5223], ["Si", 0.1667, 0.5, 0.4815], ["Si", 0.3333, 0.8333, 0.4815], ["Si", 0.1667, 1.0, 0.4815], ["Si", 0.3333, 0.3333, 0.4815], ["Si", 0.5, 0.6667, 0.4815], ["Si", 0.5, 0.1667, 0.4815], ["Si", 0.6667, 0.5, 0.4815], ["Si", 0.8333, 0.8333, 0.4815], ["Si", 0.6667, 1.0, 0.4815], ["Si", 0.8333, 0.3333, 0.4815], ["Si", 0.0, 0.6667, 0.4815], ["Si", 0.0, 0.1667, 0.4815], ["C", 0.1667, 0.6667, 0.4679], ["C", 0.3333, 0.0, 0.4679], ["C", 0.1667, 0.1667, 0.4679], ["C", 0.3333, 0.5, 0.4679], ["C", 0.5, 0.8333, 0.4679], ["C", 0.5, 0.3333, 0.4679], ["C", 0.6667, 0.6667, 0.4679], ["C", 0.8333, 0.0, 0.4679], ["C", 0.6667, 0.1667, 0.4679], ["C", 0.8333, 0.5, 0.4679], ["C", 0.0, 0.8333, 0.4679], ["C", 0.0, 0.3333, 0.4679], ["Si", 0.1667, 0.6667, 0.4273], ["Si", 0.3333, 0.0, 0.4273], ["Si", 0.1667, 0.1667, 0.4273], ["Si", 0.3333, 0.5, 0.4273], ["Si", 0.5, 0.8333, 0.4273], ["Si", 0.5, 0.3333, 0.4273], ["Si", 0.6667, 0.6667, 0.4273], ["Si", 0.8333, 0.0, 0.4273], ["Si", 0.6667, 0.1667, 0.4273], ["Si", 0.8333, 0.5, 0.4273], ["Si", 0.0, 0.8333, 0.4273], ["Si", 0.0, 0.3333, 0.4273], ["C", 1.0, 0.5, 0.4139], ["C", 0.1667, 0.8333, 0.4139], ["C", 0.0, 0.0, 0.4139], ["C", 0.1667, 0.3333, 0.4139], ["C", 0.3333, 0.6667, 0.4139], ["C", 0.3333, 0.1667, 0.4139], ["C", 0.5, 0.5, 0.4139], ["C", 0.6667, 0.8333, 0.4139], ["C", 0.5, 1.0, 0.4139], ["C", 0.6667, 0.3333, 0.4139], ["C", 0.8333, 0.6667, 0.4139], ["C", 0.8333, 0.1667, 0.4139], ["Si", 1.0, 0.5, 0.3731], ["Si", 0.1667, 0.8333, 0.3731], ["Si", 0.0, 0.0, 0.3731], ["Si", 0.1667, 0.3333, 0.3731], ["Si", 0.3333, 0.6667, 0.3731], ["Si", 0.3333, 0.1667, 0.3731], ["Si", 0.5, 0.5, 0.3731], ["Si", 0.6667, 0.8333, 0.3731], ["Si", 0.5, 1.0, 0.3731], ["Si", 0.6667, 0.3333, 0.3731], ["Si", 0.8333, 0.6667, 0.3731], ["Si", 0.8333, 0.1667, 0.3731], ["C", 0.1667, 0.6667, 0.3595], ["C", 0.3333, 0.0, 0.3595], ["C", 0.1667, 0.1667, 0.3595], ["C", 0.3333, 0.5, 0.3595], ["C", 0.5, 0.8333, 0.3595], ["C", 0.5, 0.3333, 0.3595], ["C", 0.6667, 0.6667, 0.3595], ["C", 0.8333, 0.0, 0.3595], ["C", 0.6667, 0.1667, 0.3595], ["C", 0.8333, 0.5, 0.3595], ["C", 0.0, 0.8333, 0.3595], ["C", 0.0, 0.3333, 0.3595], ["H", 0.1667, 0.6667, 0.3365], ["H", 0.3333, 0.0, 0.3365], ["H", 0.1667, 0.1667, 0.3365], ["H", 0.3333, 0.5, 0.3365], ["H", 0.5, 0.8333, 0.3365], ["H", 0.5, 0.3333, 0.3365], ["H", 0.6667, 0.6667, 0.3365], ["H", 0.8333, 0.0, 0.3365], ["H", 0.6667, 0.1667, 0.3365], ["H", 0.8333, 0.5, 0.3365], ["H", 0.0, 0.8333, 0.3365], ["H", 0.0, 0.3333, 0.3365], ["Si", 0.0054, 0.4978, 0.999], ["Si", 0.1702, 0.8403, 0.0001], ["Si", 0.0043, 0.0023, 0.0015], ["Si", 0.1713, 0.3341, 0.0008], ["Si", 0.3421, 0.6732, 0.9991], ["Si", 0.3383, 0.1707, 0.0002], ["Si", 0.5047, 0.5005, 0.0009], ["Si", 0.6695, 0.8309, 0.0001], ["Si", 0.5065, 0.0068, 1.0], ["Si", 0.6699, 0.3373, 0.9995], ["Si", 0.8448, 0.6718, 0.9986], ["Si", 0.8394, 0.1676, 0.9995], ["C", 0.1714, 0.6697, 0.0117], ["C", 0.3382, 0.0035, 0.0132], ["C", 0.1716, 0.1684, 0.0143], ["C", 0.3377, 0.5038, 0.0129], ["C", 0.5056, 0.8381, 0.0134], ["C", 0.5039, 0.3349, 0.0145], ["C", 0.6737, 0.6667, 0.013], ["C", 0.8346, 0.9994, 0.0134], ["C", 0.6738, 0.1718, 0.0127], ["C", 0.8394, 0.5024, 0.0122], ["C", 0.0037, 0.8362, 0.0144], ["C", 0.004, 0.3335, 0.0139], ["Si", 0.1674, 0.667, 0.0535], ["Si", 0.334, 0.0006, 0.0541], ["Si", 0.1677, 0.167, 0.0545], ["Si", 0.3339, 0.5007, 0.054], ["Si", 0.5009, 0.8343, 0.0541], ["Si", 0.5006, 0.3335, 0.0545], ["Si", 0.6684, 0.6666, 0.054], ["Si", 0.8331, 0.9998, 0.0542], ["Si", 0.6681, 0.1677, 0.0539], ["Si", 0.8343, 0.5004, 0.0536], ["Si", 0.0002, 0.8335, 0.0545], ["Si", 0.0003, 0.3333, 0.0543], ["C", 0.1667, 0.5, 0.0676], ["C", 0.3333, 0.8333, 0.0676], ["C", 0.1667, 1.0, 0.0676], ["C", 0.3333, 0.3333, 0.0676], ["C", 0.5, 0.6667, 0.0676], ["C", 0.5, 0.1667, 0.0676], ["C", 0.6667, 0.5, 0.0676], ["C", 0.8333, 0.8333, 0.0676], ["C", 0.6667, 1.0, 0.0676], ["C", 0.8333, 0.3333, 0.0676], ["C", 0.0, 0.6667, 0.0676], ["C", 0.0, 0.1667, 0.0676], ["Si", 0.1667, 0.5, 0.1084], ["Si", 0.3333, 0.8333, 0.1084], ["Si", 0.1667, 1.0, 0.1084], ["Si", 0.3333, 0.3333, 0.1084], ["Si", 0.5, 0.6667, 0.1084], ["Si", 0.5, 0.1667, 0.1084], ["Si", 0.6667, 0.5, 0.1084], ["Si", 0.8333, 0.8333, 0.1084], ["Si", 0.6667, 1.0, 0.1084], ["Si", 0.8333, 0.3333, 0.1084], ["Si", 0.0, 0.6667, 0.1084], ["Si", 0.0, 0.1667, 0.1084], ["C", 0.1667, 0.6667, 0.122], ["C", 0.3333, 0.0, 0.122], ["C", 0.1667, 0.1667, 0.122], ["C", 0.3333, 0.5, 0.122], ["C", 0.5, 0.8333, 0.122], ["C", 0.5, 0.3333, 0.122], ["C", 0.6667, 0.6667, 0.122], ["C", 0.8333, 0.0, 0.122], ["C", 0.6667, 0.1667, 0.122], ["C", 0.8333, 0.5, 0.122], ["C", 0.0, 0.8333, 0.122], ["C", 0.0, 0.3333, 0.122], ["Si", 0.1667, 0.6667, 0.1626], ["Si", 0.3333, 0.0, 0.1626], ["Si", 0.1667, 0.1667, 0.1626], ["Si", 0.3333, 0.5, 0.1626], ["Si", 0.5, 0.8333, 0.1626], ["Si", 0.5, 0.3333, 0.1626], ["Si", 0.6667, 0.6667, 0.1626], ["Si", 0.8333, 0.0, 0.1626], ["Si", 0.6667, 0.1667, 0.1626], ["Si", 0.8333, 0.5, 0.1626], ["Si", 0.0, 0.8333, 0.1626], ["Si", 0.0, 0.3333, 0.1626], ["C", 1.0, 0.5, 0.176], ["C", 0.1667, 0.8333, 0.176], ["C", 0.0, 0.0, 0.176], ["C", 0.1667, 0.3333, 0.176], ["C", 0.3333, 0.6667, 0.176], ["C", 0.3333, 0.1667, 0.176], ["C", 0.5, 0.5, 0.176], ["C", 0.6667, 0.8333, 0.176], ["C", 0.5, 1.0, 0.176], ["C", 0.6667, 0.3333, 0.176], ["C", 0.8333, 0.6667, 0.176], ["C", 0.8333, 0.1667, 0.176], ["Si", 1.0, 0.5, 0.2168], ["Si", 0.1667, 0.8333, 0.2168], ["Si", 0.0, 0.0, 0.2168], ["Si", 0.1667, 0.3333, 0.2168], ["Si", 0.3333, 0.6667, 0.2168], ["Si", 0.3333, 0.1667, 0.2168], ["Si", 0.5, 0.5, 0.2168], ["Si", 0.6667, 0.8333, 0.2168], ["Si", 0.5, 1.0, 0.2168], ["Si", 0.6667, 0.3333, 0.2168], ["Si", 0.8333, 0.6667, 0.2168], ["Si", 0.8333, 0.1667, 0.2168], ["C", 0.1667, 0.6667, 0.2304], ["C", 0.3333, 0.0, 0.2304], ["C", 0.1667, 0.1667, 0.2304], ["C", 0.3333, 0.5, 0.2304], ["C", 0.5, 0.8333, 0.2304], ["C", 0.5, 0.3333, 0.2304], ["C", 0.6667, 0.6667, 0.2304], ["C", 0.8333, 0.0, 0.2304], ["C", 0.6667, 0.1667, 0.2304], ["C", 0.8333, 0.5, 0.2304], ["C", 0.0, 0.8333, 0.2304], ["C", 0.0, 0.3333, 0.2304], ["H", 0.1667, 0.6667, 0.2534], ["H", 0.3333, 0.0, 0.2534], ["H", 0.1667, 0.1667, 0.2534], ["H", 0.3333, 0.5, 0.2534], ["H", 0.5, 0.8333, 0.2534], ["H", 0.5, 0.3333, 0.2534], ["H", 0.6667, 0.6667, 0.2534], ["H", 0.8333, 0.0, 0.2534], ["H", 0.6667, 0.1667, 0.2534], ["H", 0.8333, 0.5, 0.2534], ["H", 0.0, 0.8333, 0.2534], ["H", 0.0, 0.3333, 0.2534], ["Ti", 0.0153, 0.1653, 0.9469], ["O", 0.761, 0.928, 0.751], ["O", 0.6588, 0.3133, 0.6229], ["O", 0.1371, 0.0299, 0.6666], ["Ti", 0.9882, 0.8397, 0.8781], ["O", 0.5008, 0.4938, 0.6251], ["O", 0.2997, 0.9661, 0.7192], ["O", 0.1878, 0.4947, 0.8203], ["Si", 0.5247, 0.0166, 0.9308], ["Si", 0.0694, 0.408, 0.6471], ["Ti", 0.3268, 0.5662, 0.8943], ["O", 0.1737, 0.8957, 0.8681], ["O", 0.5309, 0.0049, 0.7472], ["Si", 0.7036, 0.0461, 0.7445], ["Si", 0.4277, 0.0786, 0.7406], ["O", 0.4777, 0.6254, 0.9192], ["O", 0.2989, 0.6791, 0.7772], ["O", 0.3701, 0.9741, 0.9164], ["Ti", 0.3853, 0.6734, 0.6634], ["O", 0.7664, 0.1205, 0.7136], ["O", 0.2818, 0.3011, 0.6803], ["O", 0.5543, 0.8861, 0.9238], ["O", 0.1044, 0.2421, 0.8512], ["O", 0.8742, 0.7733, 0.783], ["Si", 0.2093, 0.3053, 0.7114], ["O", 0.4885, 0.3429, 0.9069], ["O", 0.072, 0.6817, 0.8034], ["O", 0.0447, 0.1838, 0.9085], ["O", 0.0092, 0.8734, 0.918], ["O", 0.1677, 0.4941, 0.9168], ["O", 0.0684, 0.6724, 0.9256], ["O", 0.9338, 0.9764, 0.8702], ["Si", 0.7807, 0.2597, 0.8937], ["O", 0.1343, 0.3319, 0.6253], ["O", 0.1617, 0.3174, 0.9656], ["O", 0.4156, 0.1575, 0.6712], ["O", 0.5213, 0.0266, 0.6251], ["O", 0.912, 0.7514, 0.8383], ["O", 0.9581, 0.2699, 0.8125], ["Si", 0.239, 0.8147, 0.7021], ["O", 0.2046, 0.5223, 0.6662], ["O", 0.8885, 0.8125, 0.6602], ["Si", 0.2133, 0.1622, 0.7693], ["Si", 0.1493, 0.5847, 0.7961], ["O", 0.5366, 0.2257, 0.7216], ["O", 0.8581, 0.1646, 0.9641], ["O", 0.811, 0.9771, 0.8043], ["Ti", 0.2061, 0.5708, 0.7449], ["O", 0.4876, 0.0344, 0.8625], ["O", 0.3688, 0.6897, 0.964], ["O", 0.0574, 0.4708, 0.7694], ["Ti", 0.5004, 0.341, 0.9461], ["O", 0.0437, 0.0339, 0.7686], ["O", 0.037, 0.1923, 0.7088], ["Si", 0.4714, 0.3876, 0.874], ["O", 0.1047, 0.7802, 0.6809], ["O", 0.6139, 0.5344, 0.8631], ["O", 0.6659, 0.201, 0.6714], ["Si", 0.5665, 0.1944, 0.8486], ["O", 0.3644, 0.6961, 0.6252], ["Si", 0.5666, 0.2603, 0.6874], ["Ti", 0.3304, 0.8934, 0.8806], ["O", 0.9787, 0.0155, 0.6229], ["O", 0.7788, 0.1697, 0.7688], ["O", 0.7966, 0.5198, 0.8141], ["O", 0.8963, 0.3939, 0.912], ["O", 0.6543, 0.3419, 0.9642], ["O", 0.7852, 0.6207, 0.624], ["O", 0.0072, 0.0136, 0.9662], ["Si", 0.9184, 0.6864, 0.8066], ["O", 0.2567, 0.4698, 0.7199], ["O", 0.3116, 0.1956, 0.6255], ["O", 0.8883, 0.6378, 0.8848], ["O", 0.6267, 0.4292, 0.6783], ["O", 0.3696, 0.808, 0.685], ["O", 0.6518, 0.16, 0.9156], ["Si", 0.8951, 0.1611, 0.6908], ["O", 0.1602, 0.858, 0.9655], ["O", 0.8306, 0.0206, 0.6699], ["O", 0.8014, 0.1686, 0.6232], ["O", 0.4591, 0.2623, 0.8512], ["Si", 0.8713, 0.9258, 0.7768], ["O", 0.127, 0.84, 0.6269], ["Ti", 0.7832, 0.5505, 0.854], ["O", 0.6985, 0.8432, 0.6251], ["Si", 0.1248, 0.3171, 0.8197], ["O", 0.2113, 0.2655, 0.7967], ["O", 0.7118, 0.3199, 0.8682], ["O", 0.6381, 0.1757, 0.8198], ["Si", 0.8451, 0.9262, 0.6451], ["O", 0.8776, 0.6882, 0.9634], ["Si", 0.285, 0.1773, 0.6602], ["Ti", 0.78, 0.1354, 0.8059], ["O", 0.3397, 0.1093, 0.7675], ["O", 0.2587, 0.2498, 0.7391], ["Si", 0.5147, 0.7465, 0.9437], ["O", 0.9501, 0.3029, 0.6703], ["O", 0.3466, 0.4315, 0.8735], ["O", 0.3276, 0.7194, 0.8773], ["O", 0.3516, 0.1886, 0.9648], ["Si", 0.9843, 0.1436, 0.8756], ["Si", 0.063, 0.8617, 0.6574], ["Si", 0.0364, 0.5105, 0.9299], ["O", 0.0084, 0.4799, 0.9642], ["Si", 0.0244, 0.7778, 0.9429], ["O", 0.1623, 0.6837, 0.7246], ["Si", 0.6619, 0.1749, 0.6373], ["Ti", 0.6405, 0.5694, 0.6529], ["O", 0.8476, 0.1763, 0.8753], ["O", 0.5478, 0.6557, 0.6706], ["O", 0.5032, 0.4905, 0.9655], ["O", 0.6541, 0.8061, 0.9651], ["O", 0.0041, 0.4856, 0.626], ["O", 0.5144, 0.0245, 0.9652]]}, "structure_after_r2scan": {"lattice_angstrom": [[9.228, 5.328, 0.0], [-9.228, 5.328, 0.0], [0.0, 0.0, 46.457]], "sites_fractional": [["Si", 0.9989, 0.4967, 0.5909], ["Si", 0.1553, 0.8319, 0.5918], ["Si", 0.9941, 0.0012, 0.5882], ["Si", 0.158, 0.3307, 0.5902], ["Si", 0.3358, 0.6702, 0.5905], ["Si", 0.3272, 0.1691, 0.591], ["Si", 0.4951, 0.4966, 0.5899], ["Si", 0.6696, 0.8343, 0.59], ["Si", 0.4981, 0.001, 0.5898], ["Si", 0.6627, 0.3304, 0.5883], ["Si", 0.8205, 0.6558, 0.5903], ["Si", 0.8256, 0.1658, 0.588], ["C", 0.1649, 0.6683, 0.5784], ["C", 0.3269, 0.9988, 0.5787], ["C", 0.1627, 0.167, 0.5763], ["C", 0.3282, 0.4983, 0.5774], ["C", 0.5016, 0.8355, 0.577], ["C", 0.4957, 0.3315, 0.5764], ["C", 0.6604, 0.6644, 0.5762], ["C", 0.8294, 0.0011, 0.5752], ["C", 0.6607, 0.1649, 0.5743], ["C", 0.8328, 0.4973, 0.5767], ["C", 0.9903, 0.8293, 0.5771], ["C", 0.9949, 0.3316, 0.5758], ["Si", 0.1663, 0.6671, 0.5366], ["Si", 0.332, 0.9997, 0.5366], ["Si", 0.1662, 0.167, 0.5357], ["Si", 0.3324, 0.4996, 0.5362], ["Si", 0.5009, 0.8339, 0.536], ["Si", 0.499, 0.3327, 0.5357], ["Si", 0.6655, 0.6663, 0.5357], ["Si", 0.8323, 0.0001, 0.5352], ["Si", 0.6656, 0.1661, 0.5348], ["Si", 0.8339, 0.4995, 0.5359], ["Si", 0.9979, 0.8319, 0.5361], ["Si", 0.9991, 0.333, 0.5355], ["C", 0.1667, 0.5, 0.5223], ["C", 0.3333, 0.8333, 0.5223], ["C", 0.1667, 1.0, 0.5223], ["C", 0.3333, 0.3333, 0.5223], ["C", 0.5, 0.6667, 0.5223], ["C", 0.5, 0.1667, 0.5223], ["C", 0.6667, 0.5, 0.5223], ["C", 0.8333, 0.8333, 0.5223], ["C", 0.6667, 1.0, 0.5223], ["C", 0.8333, 0.3333, 0.5223], ["C", 0.0, 0.6667, 0.5223], ["C", 0.0, 0.1667, 0.5223], ["Si", 0.1667, 0.5, 0.4815], ["Si", 0.3333, 0.8333, 0.4815], ["Si", 0.1667, 1.0, 0.4815], ["Si", 0.3333, 0.3333, 0.4815], ["Si", 0.5, 0.6667, 0.4815], ["Si", 0.5, 0.1667, 0.4815], ["Si", 0.6667, 0.5, 0.4815], ["Si", 0.8333, 0.8333, 0.4815], ["Si", 0.6667, 1.0, 0.4815], ["Si", 0.8333, 0.3333, 0.4815], ["Si", 0.0, 0.6667, 0.4815], ["Si", 0.0, 0.1667, 0.4815], ["C", 0.1667, 0.6667, 0.4679], ["C", 0.3333, 0.0, 0.4679], ["C", 0.1667, 0.1667, 0.4679], ["C", 0.3333, 0.5, 0.4679], ["C", 0.5, 0.8333, 0.4679], ["C", 0.5, 0.3333, 0.4679], ["C", 0.6667, 0.6667, 0.4679], ["C", 0.8333, 0.0, 0.4679], ["C", 0.6667, 0.1667, 0.4679], ["C", 0.8333, 0.5, 0.4679], ["C", 0.0, 0.8333, 0.4679], ["C", 0.0, 0.3333, 0.4679], ["Si", 0.1667, 0.6667, 0.4273], ["Si", 0.3333, 0.0, 0.4273], ["Si", 0.1667, 0.1667, 0.4273], ["Si", 0.3333, 0.5, 0.4273], ["Si", 0.5, 0.8333, 0.4273], ["Si", 0.5, 0.3333, 0.4273], ["Si", 0.6667, 0.6667, 0.4273], ["Si", 0.8333, 0.0, 0.4273], ["Si", 0.6667, 0.1667, 0.4273], ["Si", 0.8333, 0.5, 0.4273], ["Si", 0.0, 0.8333, 0.4273], ["Si", 0.0, 0.3333, 0.4273], ["C", 1.0, 0.5, 0.4139], ["C", 0.1667, 0.8333, 0.4139], ["C", 0.0, 0.0, 0.4139], ["C", 0.1667, 0.3333, 0.4139], ["C", 0.3333, 0.6667, 0.4139], ["C", 0.3333, 0.1667, 0.4139], ["C", 0.5, 0.5, 0.4139], ["C", 0.6667, 0.8333, 0.4139], ["C", 0.5, 1.0, 0.4139], ["C", 0.6667, 0.3333, 0.4139], ["C", 0.8333, 0.6667, 0.4139], ["C", 0.8333, 0.1667, 0.4139], ["Si", 1.0, 0.5, 0.3731], ["Si", 0.1667, 0.8333, 0.3731], ["Si", 0.0, 0.0, 0.3731], ["Si", 0.1667, 0.3333, 0.3731], ["Si", 0.3333, 0.6667, 0.3731], ["Si", 0.3333, 0.1667, 0.3731], ["Si", 0.5, 0.5, 0.3731], ["Si", 0.6667, 0.8333, 0.3731], ["Si", 0.5, 1.0, 0.3731], ["Si", 0.6667, 0.3333, 0.3731], ["Si", 0.8333, 0.6667, 0.3731], ["Si", 0.8333, 0.1667, 0.3731], ["C", 0.1667, 0.6667, 0.3595], ["C", 0.3333, 0.0, 0.3595], ["C", 0.1667, 0.1667, 0.3595], ["C", 0.3333, 0.5, 0.3595], ["C", 0.5, 0.8333, 0.3595], ["C", 0.5, 0.3333, 0.3595], ["C", 0.6667, 0.6667, 0.3595], ["C", 0.8333, 0.0, 0.3595], ["C", 0.6667, 0.1667, 0.3595], ["C", 0.8333, 0.5, 0.3595], ["C", 0.0, 0.8333, 0.3595], ["C", 0.0, 0.3333, 0.3595], ["H", 0.1667, 0.6667, 0.3365], ["H", 0.3333, 0.0, 0.3365], ["H", 0.1667, 0.1667, 0.3365], ["H", 0.3333, 0.5, 0.3365], ["H", 0.5, 0.8333, 0.3365], ["H", 0.5, 0.3333, 0.3365], ["H", 0.6667, 0.6667, 0.3365], ["H", 0.8333, 0.0, 0.3365], ["H", 0.6667, 0.1667, 0.3365], ["H", 0.8333, 0.5, 0.3365], ["H", 0.0, 0.8333, 0.3365], ["H", 0.0, 0.3333, 0.3365], ["Si", 0.004, 0.4954, 0.9992], ["Si", 0.1695, 0.8367, 0.0001], ["Si", 0.0038, 0.0001, 0.0015], ["Si", 0.1703, 0.3316, 0.0009], ["Si", 0.3411, 0.6702, 0.9993], ["Si", 0.3376, 0.1683, 0.0003], ["Si", 0.5043, 0.4983, 0.0009], ["Si", 0.6683, 0.8283, 0.0001], ["Si", 0.5056, 0.0033, 0.0], ["Si", 0.6696, 0.3349, 0.9997], ["Si", 0.8442, 0.6694, 0.9987], ["Si", 0.839, 0.1652, 0.9994], ["C", 0.1706, 0.667, 0.0117], ["C", 0.3376, 0.001, 0.0131], ["C", 0.1711, 0.1665, 0.0143], ["C", 0.3372, 0.5014, 0.0129], ["C", 0.5048, 0.8357, 0.0135], ["C", 0.5035, 0.3329, 0.0145], ["C", 0.6734, 0.665, 0.0129], ["C", 0.8339, 0.997, 0.0133], ["C", 0.6729, 0.1691, 0.0126], ["C", 0.8387, 0.5003, 0.0123], ["C", 0.0037, 0.8343, 0.0143], ["C", 0.0035, 0.3318, 0.0138], ["Si", 0.1673, 0.6665, 0.0535], ["Si", 0.3338, 0.0002, 0.054], ["Si", 0.1676, 0.1665, 0.0545], ["Si", 0.3337, 0.5002, 0.054], ["Si", 0.5007, 0.8339, 0.0541], ["Si", 0.5005, 0.3331, 0.0545], ["Si", 0.6684, 0.6662, 0.0539], ["Si", 0.8328, 0.9992, 0.0541], ["Si", 0.6681, 0.1673, 0.0538], ["Si", 0.834, 0.5, 0.0536], ["Si", 0.0001, 0.8333, 0.0544], ["Si", 0.0002, 0.3328, 0.0542], ["C", 0.1667, 0.5, 0.0676], ["C", 0.3333, 0.8333, 0.0676], ["C", 0.1667, 1.0, 0.0676], ["C", 0.3333, 0.3333, 0.0676], ["C", 0.5, 0.6667, 0.0676], ["C", 0.5, 0.1667, 0.0676], ["C", 0.6667, 0.5, 0.0676], ["C", 0.8333, 0.8333, 0.0676], ["C", 0.6667, 1.0, 0.0676], ["C", 0.8333, 0.3333, 0.0676], ["C", 0.0, 0.6667, 0.0676], ["C", 0.0, 0.1667, 0.0676], ["Si", 0.1667, 0.5, 0.1084], ["Si", 0.3333, 0.8333, 0.1084], ["Si", 0.1667, 1.0, 0.1084], ["Si", 0.3333, 0.3333, 0.1084], ["Si", 0.5, 0.6667, 0.1084], ["Si", 0.5, 0.1667, 0.1084], ["Si", 0.6667, 0.5, 0.1084], ["Si", 0.8333, 0.8333, 0.1084], ["Si", 0.6667, 1.0, 0.1084], ["Si", 0.8333, 0.3333, 0.1084], ["Si", 0.0, 0.6667, 0.1084], ["Si", 0.0, 0.1667, 0.1084], ["C", 0.1667, 0.6667, 0.122], ["C", 0.3333, 0.0, 0.122], ["C", 0.1667, 0.1667, 0.122], ["C", 0.3333, 0.5, 0.122], ["C", 0.5, 0.8333, 0.122], ["C", 0.5, 0.3333, 0.122], ["C", 0.6667, 0.6667, 0.122], ["C", 0.8333, 0.0, 0.122], ["C", 0.6667, 0.1667, 0.122], ["C", 0.8333, 0.5, 0.122], ["C", 0.0, 0.8333, 0.122], ["C", 0.0, 0.3333, 0.122], ["Si", 0.1667, 0.6667, 0.1626], ["Si", 0.3333, 0.0, 0.1626], ["Si", 0.1667, 0.1667, 0.1626], ["Si", 0.3333, 0.5, 0.1626], ["Si", 0.5, 0.8333, 0.1626], ["Si", 0.5, 0.3333, 0.1626], ["Si", 0.6667, 0.6667, 0.1626], ["Si", 0.8333, 0.0, 0.1626], ["Si", 0.6667, 0.1667, 0.1626], ["Si", 0.8333, 0.5, 0.1626], ["Si", 0.0, 0.8333, 0.1626], ["Si", 0.0, 0.3333, 0.1626], ["C", 1.0, 0.5, 0.176], ["C", 0.1667, 0.8333, 0.176], ["C", 0.0, 0.0, 0.176], ["C", 0.1667, 0.3333, 0.176], ["C", 0.3333, 0.6667, 0.176], ["C", 0.3333, 0.1667, 0.176], ["C", 0.5, 0.5, 0.176], ["C", 0.6667, 0.8333, 0.176], ["C", 0.5, 1.0, 0.176], ["C", 0.6667, 0.3333, 0.176], ["C", 0.8333, 0.6667, 0.176], ["C", 0.8333, 0.1667, 0.176], ["Si", 1.0, 0.5, 0.2168], ["Si", 0.1667, 0.8333, 0.2168], ["Si", 0.0, 0.0, 0.2168], ["Si", 0.1667, 0.3333, 0.2168], ["Si", 0.3333, 0.6667, 0.2168], ["Si", 0.3333, 0.1667, 0.2168], ["Si", 0.5, 0.5, 0.2168], ["Si", 0.6667, 0.8333, 0.2168], ["Si", 0.5, 1.0, 0.2168], ["Si", 0.6667, 0.3333, 0.2168], ["Si", 0.8333, 0.6667, 0.2168], ["Si", 0.8333, 0.1667, 0.2168], ["C", 0.1667, 0.6667, 0.2304], ["C", 0.3333, 0.0, 0.2304], ["C", 0.1667, 0.1667, 0.2304], ["C", 0.3333, 0.5, 0.2304], ["C", 0.5, 0.8333, 0.2304], ["C", 0.5, 0.3333, 0.2304], ["C", 0.6667, 0.6667, 0.2304], ["C", 0.8333, 0.0, 0.2304], ["C", 0.6667, 0.1667, 0.2304], ["C", 0.8333, 0.5, 0.2304], ["C", 0.0, 0.8333, 0.2304], ["C", 0.0, 0.3333, 0.2304], ["H", 0.1667, 0.6667, 0.2534], ["H", 0.3333, 0.0, 0.2534], ["H", 0.1667, 0.1667, 0.2534], ["H", 0.3333, 0.5, 0.2534], ["H", 0.5, 0.8333, 0.2534], ["H", 0.5, 0.3333, 0.2534], ["H", 0.6667, 0.6667, 0.2534], ["H", 0.8333, 0.0, 0.2534], ["H", 0.6667, 0.1667, 0.2534], ["H", 0.8333, 0.5, 0.2534], ["H", 0.0, 0.8333, 0.2534], ["H", 0.0, 0.3333, 0.2534], ["Ti", 0.0157, 0.1609, 0.9469], ["O", 0.7607, 0.9101, 0.7505], ["O", 0.6588, 0.3093, 0.6234], ["O", 0.1421, 0.0188, 0.6672], ["Ti", 0.9842, 0.8259, 0.8787], ["O", 0.4951, 0.4858, 0.6252], ["O", 0.2996, 0.9491, 0.7193], ["O", 0.1852, 0.4712, 0.8196], ["Si", 0.5211, 0.007, 0.9309], ["Si", 0.0731, 0.4038, 0.6471], ["Ti", 0.3219, 0.5494, 0.895], ["O", 0.171, 0.8776, 0.8688], ["O", 0.5315, 0.986, 0.7465], ["Si", 0.7048, 0.0295, 0.744], ["Si", 0.4288, 0.0613, 0.7403], ["O", 0.4745, 0.615, 0.9195], ["O", 0.2998, 0.6623, 0.7777], ["O", 0.366, 0.9645, 0.9167], ["Ti", 0.39, 0.6644, 0.6626], ["O", 0.7721, 0.1109, 0.714], ["O", 0.287, 0.2901, 0.6803], ["O", 0.5482, 0.8754, 0.9233], ["O", 0.0995, 0.2195, 0.8508], ["O", 0.8706, 0.7524, 0.7833], ["Si", 0.2178, 0.2948, 0.7115], ["O", 0.4921, 0.3328, 0.9069], ["O", 0.063, 0.6503, 0.8025], ["O", 0.047, 0.1723, 0.9081], ["O", 0.011, 0.867, 0.9181], ["O", 0.1663, 0.4831, 0.9186], ["O", 0.0622, 0.6614, 0.9248], ["O", 0.9237, 0.9576, 0.8704], ["Si", 0.779, 0.2464, 0.8938], ["O", 0.1361, 0.3272, 0.6253], ["O", 0.1603, 0.3128, 0.9656], ["O", 0.4183, 0.1445, 0.6715], ["O", 0.5219, 0.0229, 0.6251], ["O", 0.9192, 0.7311, 0.8385], ["O", 0.9536, 0.2497, 0.8126], ["Si", 0.2419, 0.7999, 0.7015], ["O", 0.2089, 0.513, 0.667], ["O", 0.8933, 0.8062, 0.6603], ["Si", 0.2118, 0.1396, 0.7688], ["Si", 0.1475, 0.5608, 0.7953], ["O", 0.538, 0.2097, 0.7219], ["O", 0.8594, 0.1606, 0.964], ["O", 0.8105, 0.9585, 0.8037], ["Ti", 0.2172, 0.5578, 0.7445], ["O", 0.4888, 0.0173, 0.8638], ["O", 0.3667, 0.6845, 0.9641], ["O", 0.065, 0.4492, 0.7678], ["Ti", 0.5009, 0.3371, 0.9465], ["O", 0.0421, 0.0109, 0.7681], ["O", 0.0436, 0.1959, 0.7091], ["Si", 0.466, 0.3693, 0.874], ["O", 0.1075, 0.7671, 0.6806], ["O", 0.6054, 0.5134, 0.8611], ["O", 0.6696, 0.1932, 0.6716], ["Si", 0.5626, 0.1751, 0.8489], ["O", 0.3637, 0.689, 0.6251], ["Si", 0.5683, 0.2491, 0.6877], ["Ti", 0.3274, 0.8772, 0.8815], ["O", 0.9822, 0.0103, 0.6231], ["O", 0.776, 0.15, 0.7691], ["O", 0.7873, 0.5002, 0.8145], ["O", 0.8971, 0.3841, 0.9111], ["O", 0.6543, 0.3382, 0.9643], ["O", 0.7814, 0.6163, 0.6243], ["O", 0.0072, 0.0101, 0.9662], ["Si", 0.9144, 0.6636, 0.8066], ["O", 0.2801, 0.4617, 0.721], ["O", 0.3133, 0.1856, 0.6257], ["O", 0.8676, 0.6281, 0.8864], ["O", 0.6247, 0.4175, 0.679], ["O", 0.376, 0.7991, 0.6845], ["O", 0.6508, 0.1502, 0.916], ["Si", 0.9006, 0.1569, 0.6907], ["O", 0.159, 0.8478, 0.9653], ["O", 0.84, 0.0151, 0.6704], ["O", 0.8028, 0.1658, 0.6233], ["O", 0.4525, 0.2398, 0.852], ["Si", 0.87, 0.9056, 0.7764], ["O", 0.1281, 0.8316, 0.6268], ["Ti", 0.7776, 0.5312, 0.8546], ["O", 0.7012, 0.8423, 0.6255], ["Si", 0.1205, 0.2933, 0.8191], ["O", 0.2062, 0.241, 0.7963], ["O", 0.7094, 0.3049, 0.8682], ["O", 0.6335, 0.1557, 0.8201], ["Si", 0.8491, 0.9191, 0.6452], ["O", 0.8765, 0.6835, 0.9635], ["Si", 0.2888, 0.1654, 0.6601], ["Ti", 0.7754, 0.1135, 0.806], ["O", 0.3397, 0.089, 0.7675], ["O", 0.2561, 0.2253, 0.7385], ["Si", 0.5113, 0.738, 0.9438], ["O", 0.9523, 0.2978, 0.6701], ["O", 0.3396, 0.411, 0.8743], ["O", 0.3212, 0.7011, 0.8781], ["O", 0.3513, 0.1854, 0.9649], ["Si", 0.9807, 0.1267, 0.8758], ["Si", 0.0658, 0.8514, 0.6575], ["Si", 0.033, 0.5009, 0.9302], ["O", 0.0022, 0.4749, 0.9644], ["Si", 0.0229, 0.7691, 0.943], ["O", 0.1689, 0.6668, 0.7237], ["Si", 0.6631, 0.1704, 0.6372], ["Ti", 0.6353, 0.5543, 0.6527], ["O", 0.8451, 0.1615, 0.8758], ["O", 0.5532, 0.6494, 0.6705], ["O", 0.5035, 0.4874, 0.9656], ["O", 0.6512, 0.802, 0.965], ["O", 0.0099, 0.4843, 0.6264], ["O", 0.5138, 0.017, 0.9652]]}, "definitions": "The barrier for holes is the channel's valence edge less the insulator's, and that for electrons is the insulator's conduction edge less the channel's. By our own rule, the glass's valence edge passes over one filled level for every 20 anions, which in oxides usually puts it 0.2 to 0.7 eV under the highest, and with nitrogen can put it further. Its conduction edge passes over up to as many empty levels that are spread over fewer than ten atoms.", "run_times": ["r²SCAN and HSE06 on the channel's crystal (8 atoms): 8 s on 16 vCPUs (Intel Xeon).", "melt, quench and vibrations of the glass with PET-MAD, 6 runs (111 atoms): 951 to 2,157 s each on 4 vCPUs (AMD EPYC, Intel Xeon).", "r²SCAN relaxation of the glass in the DFT code, 6 runs (111 atoms): 108 to 285 s each on 16 vCPUs (AMD EPYC).", "levels of the glass in the DFT code, once with HSE06 and twice with dielectric-dependent PBE0, 6 runs (111 atoms): 272 to 908 s each on 16 vCPUs (AMD EPYC, Intel Xeon).", "melt and quench of the insulator on the channel with PET-MAD, 10 runs (282 atoms): 1,135 to 5,177 s each on 16 vCPUs (AMD EPYC).", "r²SCAN relaxation of the stack in the DFT code, 10 runs (378 atoms): 194 to 346 s each on 16 vCPUs (AMD EPYC, Intel Xeon)."]}